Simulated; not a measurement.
{"formula": "LiCeSbO", "space_group": "P4/nmm", "property": "magnetic ground state among collinear orders", "method": {"name": "r²SCAN", "program": "dft", "known_error": "On compounds of Ce, Yb and the actinides in our tests, it told rightly whether a magnet has a net moment or is an antiferromagnet in 29 of 41, and gave moments to 30 of 43 that have no magnetic order. Its competing phases and elements may have used any of our builds. Put on one zero, their energies agreed within 0.13 meV per atom in nine of ten, but about one magnetic run in fifty ended in another state."}, "notes": ["The moments are spins alone, and a site's is that within a sphere whose radius is about 0.4 of its atom's shortest bond.", "The values with spin–orbit coupling rest on a further run, with no atom moved and the spins started along c. All the others leave it out. A small change in Ce's spin doesn't show that the coupling matters little.", "r²SCAN leaves the 4f electron of trivalent Ce at the Fermi level, which can make an insulator a metal. A partly filled 4f shell has several states in r²SCAN, and a calculation can end in one that is up to 0.1 eV per atom above the lowest.", "r²SCAN can give a metal moments that are too large, or that the real one lacks, and can choose the wrong order.", "The moment on Ce is the spin alone, without the orbital moment, which opposes the spin and is usually larger."], "caution": "Some of these results are doubtful; see the notes after them.", "structure": {"origin_choice": 2, "cell": {"a": 4.039, "c": 10.03}, "sites": [["Li", "2a", 0.75, 0.25, 0], ["Ce", "2c", 0.25, 0.25, 0.3808], ["Sb", "2c", 0.25, 0.25, 0.8073], ["O", "2b", 0.75, 0.25, 0.5]], "relaxed_in": "r²SCAN", "starting_structure": "a calculated one from the Alexandria database"}, "values": {"magnetic_order": "antiferromagnetic", "kind_of_order_is_decided_in_this_method": true, "net_moment_μB_per_formula_unit": 0.0, "site_moments_μB": {"Ce": [0.61, -0.61]}, "with_spin_orbit": {"sizes_of_spin_moments_μB": {"Ce": 0.59}}, "without_it_on_the_same_k_points": {"sizes_of_spin_moments_μB": {"Ce": 0.61}}, "list_of_orders": [{"order": "the ground state's order (spins opposed in half of the Ce–Ce pairs at 3.72 Å, half at 4.04 Å and half at 8.15 Å)", "energy_meV_per_magnetic_atom": -14.7}, {"order": "spins opposed in 1/4 of the Ce–Ce pairs at 3.72 Å, half at 4.04 Å and 1/4 at 8.15 Å", "energy_meV_per_magnetic_atom": -14.6}, {"order": "parallel spins", "energy_meV_per_magnetic_atom": 0}, {"order": "spins opposed in half of the Ce–Ce pairs at 3.72 Å, all at 4.04 Å and half at 8.15 Å", "energy_meV_per_magnetic_atom": 0.3}, {"order": "spins opposed in all of the Ce–Ce pairs at 3.72 Å, none at 4.04 Å and none at 8.15 Å", "energy_meV_per_magnetic_atom": 1.8}]}, "ground_state": {"method": "r²SCAN", "program": "dft", "energy_above_hull_meV_per_atom": 34}, "notes_on_the_results": {"notes": ["By their coarse meshes of k-points, the list's energies can be several meV off.", "Spins are opposed in half of the Ce–Ce pairs at 3.72 Å and in half at 4.04 Å. The spins form alternating (102) layers, 3.1 Å apart.", "This is the lowest state found from eight collinear starts. The list's distances and energies, per Ce, are from rougher runs with fewer k-points, on the structure relaxed from parallel spins. With the two compared states relaxed and with the full k-points, this state lies 17.9 meV per Ce below parallel spins. The list leaves out further states, from +3.0 up.", "In its magnetic order, a distortion strains the crystal by up to 2.1% and shifts atoms by up to 0.07 Å, which is averaged out in the structure that is given. Before that averaging, Ce has 4 O (2 at 2.31 and 2 at 2.38 Å)."]}}